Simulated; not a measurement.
{"formula": "BaSr3Zn", "space_group": "C2/m", "property": "magnetic ground state among collinear orders", "method": {"name": "r²SCAN", "program": "dft", "known_error": "On metals with no moment on V to Ni or in an f shell in our tests, it told rightly whether a magnet has a net moment or is an antiferromagnet in 4 of 7, gave moments to 7 of 18 that have no magnetic order, and made weak magnets' moments several times too large. Its competing phases and elements may have used any of our builds. Put on one zero, their energies agreed within 0.13 meV per atom in nine of ten, but about one magnetic run in fifty ended in another state."}, "notes": ["The moments are spins alone, and a site's is that within a sphere whose radius is about 0.4 of its atom's shortest bond.", "A label such as Sr2 counts that element's sites, in the structure's order.", "r²SCAN can give a metal moments that are too large, or that the real one lacks, and can choose the wrong order."], "caution": "Some of these results are doubtful; see the notes after them.", "values": {"magnetic_order": "ferromagnetic", "kind_of_order_is_decided_in_this_method": true, "net_moment_μB_per_formula_unit": 0.84, "magnetisation_T": 0.039, "site_moments_μB": {"Ba": 0.05, "Sr2": 0.04, "Zn": 0.24}, "spin_polarisation_at_fermi_level_percent": -20, "list_of_orders": [{"order": "parallel spins", "energy_meV_per_magnetic_atom": 0}, {"order": "spins opposed in 1/4 of the Zn–Zn pairs at 5.39 Å, half at 5.63 Å and none at 6.55 Å (0.2 μB on only half of the Zn)", "energy_meV_per_magnetic_atom": 44}, {"order": "spins opposed in none of the Zn–Zn pairs at 5.39 Å, all at 5.63 Å and none at 6.55 Å", "energy_meV_per_magnetic_atom": 50}, {"order": "spins opposed in half of the Zn–Zn pairs at 5.39 Å, all at 5.63 Å and all at 6.55 Å", "energy_meV_per_magnetic_atom": 55}, {"order": "spins opposed in all of the Zn–Zn pairs at 5.39 Å, none at 5.63 Å and none at 6.55 Å", "energy_meV_per_magnetic_atom": 78}]}, "structure": {"cell": {"a": 13.582, "b": 10.259, "c": 9.105, "beta": 128.2}, "sites": [["Ba", "4i", 0.0724, 0, 0.2637], ["Sr", "4i", 0.4709, 0, 0.7061], ["Sr", "8j", 0.2208, 0.205, 0.7651], ["Zn", "4i", 0.2344, 0, 0.0746]], "relaxed_in": "r²SCAN", "starting_structure": "a calculated one from the Alexandria database"}, "ground_state": {"method": "r²SCAN", "program": "dft", "energy_above_hull_meV_per_atom": 46}, "notes_on_the_results": {"notes": ["By their coarse meshes of k-points, the list's energies can be several meV off.", "The polarisation is averaged over about 0.1 eV, and is negative since it favours the minority spin.", "This is the lowest state found from 14 collinear starts. The list's distances and energies, per Zn, are from rougher runs with fewer k-points, on the structure relaxed from parallel spins. With the two compared states relaxed and with the full k-points, the best other state lies 31 meV per Zn higher. Most of the moment lies outside the spheres of the atoms that count as magnetic, so these energies aren't couplings between those atoms' spins. The list leaves out further states, from +62 up.", "The best other state has relaxed into a structure that differs from the ground state's by a strain of up to 3.7% and shifts of up to 0.42 Å. A start with parallel spins that is relaxed from there falls into another state of its spins, and reaches no clearly lower form."]}}